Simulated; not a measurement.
{"formula": "MnOCl3", "space_group": "P4_2/mnm", "property": "relaxed structure and formation energy", "method": {"name": "r²SCAN+U+rVV10 (U = 1.7 eV on Mn)", "program": "dft", "known_error": "On oxides and halides with a U in our tests, it missed measured formation enthalpies by 0.03 eV per atom and volumes by 2% on average. Its competing phases and elements may have used any of our builds. Put on one zero, their energies agreed within 0.13 meV per atom in nine of ten, but about one magnetic run in fifty ended in another state."}, "notes": ["The hull is built from a list of measured and predicted phases of these elements, in the same method. Most of those were relaxed by a learned potential and then loosely by DFT, which in a few left the potential's cell as it was.", "The energies of the metals with a U, and of O₂, F₂ and Cl₂, each have a shift that is fitted to measured formation enthalpies.", "The states at the Fermi level are averaged over about 0.1 eV.", "A label such as Cl1 counts that element's sites, in the structure's order.", "The formation energy is relative to Mn's fitted energy, O₂'s fitted energy and Cl₂'s fitted energy.", "Our list of phases has no other structure of this formula, so none was compared.", "r²SCAN+U+rVV10 can choose the wrong magnetic order, or give one to a crystal that really has none."], "caution": "Some of these results are doubtful; see the notes after them.", "structure": {"cell": {"a": 10.464, "c": 3.587}, "sites": [["Mn", "4f", 0.1206, 0.1206, 0], ["O", "4g", 0.3961, 0.6039, 0], ["Cl", "4g", 0.1093, 0.8907, 0], ["Cl", "8i", 0.1108, 0.3296, 0]], "relaxed_in": "r²SCAN+U+rVV10 (U = 1.7 eV on Mn)", "before_relaxation": {"source": "a calculated one from the Open Quantum Materials Database", "space_group": "P4_2/mnm", "cell": {"a": 10.87, "c": 3.657}, "sites": [["Mn", "4f", 0.1167, 0.1167, 0], ["O", "4g", 0.3954, 0.6046, 0], ["Cl", "4g", 0.1056, 0.8944, 0], ["Cl", "8i", 0.1067, 0.3211, 0]]}}, "values": {"formation_energy_eV_per_atom": -0.785, "energy_above_hull_meV_per_atom": 271, "band_gap_eV": 0.0, "states_at_fermi_level_per_eV_per_atom": 0.41, "unenhanced_sommerfeld_coefficient_mJ_per_K2_per_mol_of_atoms": 0.96, "density_g_per_cm3": 3.0, "volume_Å3_per_atom": 19.64, "magnetic_order": "ferromagnetic", "kind_of_order_is_decided_in_this_method": true, "net_moment_μB_per_formula_unit": 2.0, "dimensions_of_bonding": 1, "is_polar": false, "nearest_neighbours_Å": {"Mn–O": 1.81, "Mn–Cl": 2.19}, "neighbours": {"Mn": "2 O at 1.81 Å (164° apart) and 4 Cl (2 at 2.19 and 2 at 2.41 Å) [MnO₂Cl₄ octahedron, uneven bonds, angles 84 to 95°]", "O": "2 Mn at 1.81 Å (164° apart)", "Cl1": "2 Mn at 2.41 Å (96° apart)", "Cl2": "1 Mn at 2.19 Å"}, "shortest_distances_of_other_pairs_Å": {"Mn–Mn": 3.57}, "lowest_mixture_of_other_formulas": [{"formula": "MnCl3", "space_group": "P-1", "share_of_atoms": 0.4, "formation_energy_eV_per_atom": -1.253, "structure_is_by_analogy": true}, {"formula": "MnO2", "space_group": "P4_2/mnm", "share_of_atoms": 0.3, "formation_energy_eV_per_atom": -1.849, "structure_is_from": "the Materials Project"}, {"formula": "Cl2", "share_of_atoms": 0.3}], "energy_above_that_mixture_meV_per_atom": 271}, "notes_on_the_results": {"notes": ["DFT reaches this structure both by itself and after a learned potential has taken the relaxation's first steps. No distortion of lower symmetry was looked for, except any that an order of spins or orbitals brings, so the crystal may be unstable against one.", "Through its 2 O and 4 Cl, Mn shares an edge with 1 Mn, and corners with 2 Mn (Mn–O–Mn 164°).", "The strongest bonds, judged by their lengths, form chains, and the shortest contact between those is Cl–Cl at 3.49 Å.", "Occupations of the d shells' natural orbitals, out of 1 for each spin, with U = 1.7 eV on Mn: Mn, majority 0.99, 0.98, 0.92, 0.66, 0.54 and minority 0.33, 0.30, 0.15, 0.13 × 2.", "The electrons with a U may settle in several states, and this is the lowest that a search found in this cell.", "The crystal comes out as a metal with its U, which suits insulators: a U favours moments, and an order of charges or orbitals that would open a gap can be missed."]}, "run_times": {"relaxation_and_ground_state": ["The learned potential PET-OMat, first guess at the structure, which DFT may not use (20 atoms): 9 s on 4 vCPUs (Intel Xeon).", "r²SCAN+U+rVV10 single point, 9 runs (20 atoms): from 17 s (12 k-points, spin-polarised, light settings) to 70 s (40 k-points, spin-polarised, light settings) on 4 vCPUs (Intel Xeon), summing to 6.5 min.", "r²SCAN+U+rVV10 single point, 20 runs (spin-polarised): from 10 s (20 atoms, 72 k-points, light settings) to 2.2 min (40 atoms, 36 k-points, light settings) on 16 vCPUs, summing to 11 min.", "r²SCAN+U+rVV10 search for the lowest filling of the orbitals, 4 runs (spin-polarised, light settings): from 2.9 min to 6.1 min (both of those: 20 atoms, 6 k-points) on 4 vCPUs (Intel Xeon), summing to 19 min.", "r²SCAN+U+rVV10 relaxation, 8 runs (spin-polarised): from 23 s (20 atoms, 108 k-points, 6 steps) to 6.2 min (40 atoms, 54 k-points, 8 steps) on 16 vCPUs, summing to 15 min.", "r²SCAN+U+rVV10 single point with band energies, 2 runs (20 atoms, 224 k-points, spin-polarised): 37 s (bands at 6 k-points) and 57 s (bands at 90 k-points) on 16 vCPUs (Intel Xeon).", "Together these used 9.0 vCPU-hours."]}}